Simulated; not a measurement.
{"formula": "Y3CuO6", "space_group": "P-1", "property": "point defect", "of": {"defect": "F on O's site", "site": ["O", "2i", 0.4798, 0.7428, 0.9788]}, "method": {"name": "r²SCAN supercell at one k-point, searched from several starting structures in PBEsol, corrected for its size, and set against HSE06's band edges", "program": "VASP 6.6.1, with our DFT code for the band edges and the permittivity, and pydefect 0.10.1 for the correction", "known_error": "Twenty donors' levels were 0.15 eV from measured ones on average, but the seven deeper than 0.1 eV were 0.4 off and the worst 1.4; formation energies were 0.5 eV off for Schottky and Frenkel pairs, nearly all in halides, and a like calculation of neutral oxygen vacancies was 0.8 eV off."}, "notes": ["Charges from +1 to −1 were calculated, in a supercell of 60 atoms whose images lie 9.9 Å apart. There, at one mean-value k-point, away from Γ, VASP relaxed twelve defect structures with PBEsol, and then, with r²SCAN, the best at each charge that the defect held. A relaxation stops, often at its first step in the second functional, once it is predicted to gain under 4 meV more in the first or 8 meV in the second, and that gain is counted. One that runs out of steps may have up to 50 meV left. The size correction (after Kumagai and Oba) uses a static permittivity of 12 to 21 by axis. Of three sites it is on the one that is lowest at a charge of +1, by 0.62 and 0.76 eV in PBEsol. Its other charges were started only there, and on another site its levels may differ.", "Only the nearest neighbours are listed, so longer bonds may be left out.", "The remaining notes are on the crystal's structure and ground state.", "In our tests on oxides and fluorides of Cu or Ag that is beyond divalent, the gap in r²SCAN was typically 45 to 65% narrower than HSE06's, which may itself be too wide."], "caution": "Some of these results are doubtful; see the notes after them.", "structure": {"cell": {"a": 3.579, "b": 5.394, "c": 6.826, "alpha": 91.11, "beta": 102.29, "gamma": 91.53}, "sites": [["Y", "1a", 0, 0, 0], ["Y", "2i", 0.3908, 0.468, 0.73], ["Cu", "1b", 0, 0, 0.5], ["O", "2i", 0.1236, 0.8049, 0.302], ["O", "2i", 0.1499, 0.2904, 0.388], ["O", "2i", 0.4798, 0.7428, 0.9788]], "relaxed_in": "r²SCAN", "starting_structure": "a calculated one from the Open Quantum Materials Database"}, "values": {"host_band_gap_eV": 2.26, "stable_charges": [1, 0], "further_charges_may_be_stable": true, "transition_levels": [{"charges": "+1/0", "above_valence_band_eV": null, "below_conduction_band_eV": null}], "formation_energy_with_fermi_level_at_valence_band_top_eV": {"+1": -1.12, "0": null}, "formation_energy_with_fermi_level_in_mid_gap_eV": 0.01, "growth_for_these_energies": {"chemical_potentials_from_elements_at_0_K_eV": {"F": -2.96, "O": -0.02}, "in_equilibrium_with": ["the phases into which the crystal would decompose, in its place", "solid Y₂O₃ from the Materials Project", "solid Y₂O₂(O₂) (structure by analogy)", "solid YOF from the Materials Project"]}, "unpaired_electrons": {"+1": 0, "0": 1}}, "ground_state": {"method": "r²SCAN", "program": "our DFT code", "energy_above_hull_meV_per_atom": 20, "magnetic_order": "none"}, "notes_on_the_results": {"notes": ["Aligned by the mean electrostatic potential, HSE06's valence-band top lies 0.73 eV below r²SCAN's, and its conduction-band bottom 0.46 eV above r²SCAN's, whose gap is 1.07 eV with the supercell's settings. Unless it is said below, a deep level stays put while those edges move, so its depth changes by that edge's shift.", "It isn't known whether the defect can turn negative.", "At a charge of +1, it has 4 Y at 2.32 to 2.48 Å and 4 O at 2.61 to 2.80 Å, where O had 4 Y at 2.20 to 2.28 Å and 4 O at 2.65 to 2.84 Å. At a charge of 0 the defect has the localised electron. 39% of its orbital is on one Cu, with 38% in all on four O nearby. The Cu's 4 bonds to O, of 1.83 to 1.88 Å, lengthen by between 0.06 and 0.08 Å.", "By these energies the crystal can't form from O₂ at 1000 K and 1 bar (−1.10 eV for O), so, of the growths that its competing phases allow, the one that needs the least of that gas is taken, whether or not it is the best. These energies put the crystal 20 meV per atom above its competing phases of other formulas, which is within the functional's error, so it is taken as level with them, which narrows the chemical potentials' range or fixes them.", "The following capture's numbers are only for information, and aren't settled, since the energy of one of its two charges isn't. At a charge of 0 the defect can capture a hole from the valence-band top, which frees 1.57 eV. The atoms then move, by 1.4 amu^½ Å in mass-weighted distance, and give 0.54 eV to phonons, so the emission peaks at 1.03 eV. Of that relaxation, 0.21 eV is the correction for the cell's size, mostly for the ions' polarisation beyond it. The motion and its forces are only those within the cell. By the forces that set off that motion, the phonons' mean energy is 59 meV, and so the Huang–Rhys factor is 9.1. That makes the band 0.42 eV wide at half its height in the cold, and 0.47 eV at 300 K. The two states' parabolas cross 0.50 eV up, which is the classical barrier to capture without light. Any error in HSE06's gap passes into these energies.", "At a charge of −1 the extra electrons spread widely from each of the search's usual starting structures that settled in PBEsol, whose conduction band lies too low. So four distorted starting structures were relaxed again at a k-point where that band lies 0.23 eV higher. None gave a settled structure with those electrons localised in the gap. A DX centre isn't ruled out.", "At a charge of 0 the electron is loosely trapped. In our tests such ones came out up to 1.1 eV deeper than in HSE06, so that charge's energy and levels aren't settled.", "These numbers aren't settled, and are only for information. With the Fermi level at the valence-band top, the formation energy came out at 0.45 eV at a charge of 0. A localised carrier's energy is from an orbital of the distorted cell without it, and moves with its band edge from r²SCAN to HSE06. Counted from the valence-band top, the runs put the level (+1/0) at 1.57 eV.", "With the Fermi level less than 1.12 eV above the valence-band top its energy is below zero, so it would form until it had pushed the Fermi level back."]}, "run_times": {"this_property": ["Our DFT code, r²SCAN single point (10 atoms, 84 k-points): 9 s on 4 vCPUs (AMD EPYC).", "Our DFT code, HSE06 single point with band energies (10 atoms, 128 k-points, bands at 1 k-point): 2.6 min on 16 vCPUs (AMD EPYC).", "Our DFT code, r²SCAN single point with band energies (10 atoms, 144 k-points, bands at 4 k-points): 10 s on 4 vCPUs (AMD EPYC).", "Our DFT code, r²SCAN DFPT Γ-point phonons, permittivity and Born charges with their ground state (10 atoms, 192 k-points, further k-points of its own for the field's response): 38 s on 16 vCPUs (Intel Xeon).", "pydefect, finite-size charge corrections, 19 runs: 2 to 4 s each on 4 vCPUs (AMD EPYC), summing to 44 s.", "Its runs, timed or not, include those on the perfect crystal, and any on an element, but not those behind its hull of competing phases."]}}